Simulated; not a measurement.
{"formula": "MgPt2Zn", "space_group": "Cmmm", "property": "optical response and colour of a metal", "method": {"name": "r²SCAN", "program": "dft", "known_error": "In our tests on 21 metals, its reflectance near 633 nm missed the measured one by 4 percentage points in the median, but by 19 to 28 in copper, TiN and AuAl₂, and in an earlier test by 38 in VN."}, "notes": ["The spectrum is that of independent particles, without local fields or spin–orbit coupling. The free electrons' damping isn't calculated, but taken as 0.1 eV. The transitions between bands are smeared by 0.1 eV, and their lifetimes, which would smooth peaks and dips, are left out.", "A reflectance is a flat surface's at normal incidence, and the colour is that of its mirror reflection in daylight. They and ε are means over polarisations. The film is free-standing and has that mean ε, and the sunlight is AM1.5G. The sphere is far smaller than the wavelength, and a value for a range is a mean over photon energy.", "The lowest plasmon is taken as the first energy at which ε₁ rises through zero with an ε₂ under 2, or under 5 if that zero is sharp. The strongest peak of energy loss can lie far higher. Over 8 eV ε₁ often grazes zero, so the plasmon can be many eV wide, and another zero could have counted. Its energy hasn't been tested against measurement."], "caution": "The crystal's structure or ground state is in some doubt; see the notes after the results.", "values": {"unscreened_plasma_energy_of_free_electrons_eV": 7.24, "least_unscreened_plasma_energy_over_polarisations_eV": 6.56, "polarisation_of_plasmon_and_onset": "along b", "lowest_plasmon_eV": 16.53, "interband_onset_eV": null, "reflectance_percent": {"450 nm": 53, "550 nm": 59, "633 nm": 62, "650 nm": 63}, "permittivity_at_633_nm": {"ε1": -7.5, "ε2": 16}, "interband_ε2": {"0.5 eV": 11, "0.75 eV": 9.3, "1 eV": 11, "1.25 eV": 16, "1.5 eV": 19, "2 eV": 15, "3 eV": 11, "5 eV": 6.1}, "plasmonic_quality_−ε1/ε2_at_633_nm": 0.47, "colour_CIELAB": {"L*": 81, "a*": 0, "b*": 5, "C*": 5}, "sunlight_absorbed_by_an_opaque_piece_percent": 34, "daylight_through_a_10_nm_film_percent": 29, "width_of_hyperbolic_range_eV": 0.0, "absorption_of_a_small_sphere_in_water_um2_per_um3": {"400 to 700 nm": 20, "700 to 1350 nm": 5.5}, "mean_interband_ε2_from_800_to_2500_nm": 13}, "structure": {"cell": {"a": 5.805, "b": 6.946, "c": 2.919}, "sites": [["Mg", "2a", 0, 0, 0], ["Pt", "4f", 0.25, 0.25, 0.5], ["Zn", "2b", 0.5, 0, 0]], "relaxed_in": "r²SCAN", "starting_structure": "a calculated one from the Alexandria database"}, "ground_state": {"method": "r²SCAN", "program": "dft", "energy_above_hull_meV_per_atom": 10, "magnetic_order": "none"}, "notes_on_the_results": {"notes": ["The free electrons' plasma energy is 7.24 eV (6.6 along a, 8.4 along b and 6.6 along c). The plasmon is given for light polarised along b, where the crystal conducts best. That polarisation's ε₁ first rises through zero at 4.65 eV, but with an ε₂ of 4.7 that is too damped to count as a plasmon. With such a loss a zero counts only if its width is under a fifth of its energy, and this one's width is 2.29 eV. The lowest zero that is sharp, or has little loss, is the plasmon at 16.53 eV.", "Up to 8 eV, the mean ε₂ of the transitions between bands has a local peak of 19 at 1.6 eV. For light polarised along b, the ε₂ of the transitions between bands is already over 1 at 0.3 eV, the lowest energy that is looked at, so no onset is given. A clear window, in which it stays under 1 just above the plasmon, is looked for only where the plasmon lies under 5 eV.", "At 633 nm, by axis, ε is −3.5 + 18i along a, −16 + 13i along b and −3.4 + 18i along c. Depending on the polarisation, it reflects 56% along a, 75% along b and 56% along c, a contrast of 19 points.", "The absorption of a small sphere of it in water has no strong, clear peak between 0.5 and 5 eV, but rises to 66 μm² per μm³ by 5 eV. The sphere's plasmon needs ε₁ near −3.5 and a small ε₂.", "From 4.65 eV to 5.37 eV, ε₁ is negative for one polarisation and positive for another, and that is the widest of several such stretches. But to count as hyperbolic it has to be larger in size than ε₂ in both, and no such range is 0.05 eV wide. Within that stretch it comes nearest at 4.87 eV, where ε is −0.88 + 6.2i along a, 0.74 + 5.1i along b and −0.10 + 7.0i along c.", "The remaining notes are on the crystal's structure and ground state.", "The crystal lies 10 meV per atom above another structure of this formula, one from OQMD in space group I4/mmm."]}, "run_times": {"this_property": ["r²SCAN single point with independent-particle optics (4 atoms, 1,024 k-points, 59 bands, k·p interpolation between the k-points): 70 s on 4 vCPUs (Intel Xeon)."]}}